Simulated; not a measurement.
{"formula": "La3GaSn6", "space_group": "Cmmm", "property": "Mössbauer parameters", "of": {"nucleus": "119Sn"}, "method": {"name": "r²SCAN", "program": "dft", "known_error": "In our tests its isomer shifts missed 27 measured ones by 0.12 mm/s on average, and its splittings were typically a quarter off, and too large for tin(II)."}, "notes": ["The parameters are for atoms at rest. Velocities are for the γ ray of 23.87 keV. The splitting has the sign of eQVzz, for the excited level's tabulated quadrupole moment Q of −132 mb (Stone, IAEA, INDC(NDS)-0833, 2021). A site's number counts its element's sites in the structure's order.", "The isomer shift is against CaSnO₃ or SnO₂, from the density at the nucleus by a straight line that is fitted to the measured shifts of 27 sites. How well it ranks similar crystals hasn't been tested.", "Spin–orbit coupling is left out, which can move the gradients at and beside Sn. In our tests it moved some heavy elements' by next to nothing, and Bi's in Bi₂Se₃ by over half."], "structure": {"cell": {"a": 4.528, "b": 27.079, "c": 4.604}, "sites": [["La", "2a", 0, 0, 0], ["La", "4i", 0, 0.181, 0], ["Ga", "2c", 0.5, 0, 0.5], ["Sn", "4i", 0, 0.4096, 0], ["Sn", "4j", 0, 0.0908, 0.5], ["Sn", "4j", 0, 0.285, 0.5]], "relaxed_in": "r²SCAN", "starting_structure": "a calculated one, made by putting other elements into a structure from the Materials Project or the Crystallography Open Database and relaxing it with the learned potential PET-OMat"}, "values": {"sites": {"Sn1": {"isomer_shift_mm_per_s": 2.31, "quadrupole_splitting_mm_per_s": -1.75, "Vzz_1e21_V_per_m2": 19.2, "asymmetry": 0.79, "Vzz_axis": "along c"}, "Sn2": {"isomer_shift_mm_per_s": 2.31, "quadrupole_splitting_mm_per_s": -1.68, "Vzz_1e21_V_per_m2": 18.5, "asymmetry": 0.78, "Vzz_axis": "along a"}, "Sn3": {"isomer_shift_mm_per_s": 2.19, "quadrupole_splitting_mm_per_s": 1.42, "Vzz_1e21_V_per_m2": -16.2, "asymmetry": 0.61, "Vzz_axis": "along c"}}, "mean_isomer_shift_mm_per_s": 2.27}, "ground_state": {"method": "r²SCAN", "program": "dft", "energy_above_hull_meV_per_atom": 34, "magnetic_order": "none"}, "notes_on_the_results": {"notes": ["By Löwdin's projections, Sn1's valence shell holds 1.45 s and 2.54 p electrons, of which the p orbital along the axis of Vzz holds 0.72 electrons, and the two across it 0.91 each on average; Sn2's valence shell holds 1.46 s and 2.53 p electrons, of which the p orbital along the axis of Vzz holds 0.71 electrons, and the two across it 0.91 each on average; Sn3's valence shell holds 1.44 s and 2.75 p electrons, of which the p orbital along the axis of Vzz holds 1.07 electrons, and the two across it 0.84 each on average. These counts move charge from anions to cations, so they compare only between sites with like neighbours, and to about 0.03 electron. In our tests such counts followed large changes of a gradient, but not always those of about 10%. In a few test crystals an s electron was worth about +3.6 mm/s of shift, and a p electron −0.4."]}, "run_times": {"this_property": ["r²SCAN single point with electric field gradients, 2 runs (10 atoms): 19 s (720 k-points) and 32 s (1,440 k-points) on 16 vCPUs (AMD EPYC).", "r²SCAN single point (10 atoms, 432 k-points): 20 s on 16 vCPUs (AMD EPYC).", "Together these used 19 vCPU-minutes."]}}